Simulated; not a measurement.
{"series": "Si in place of Ge at the dislocations of Ge", "what_changes": "the dislocation", "about": "These values are gathered from the members' own records, and the series may have further members that aren't given here. A pair of members is compared in the methods that have both. The methods disagree on it if two put it in opposite orders, each by more than any stated margin, and it's otherwise too close to tell if one is within that margin. Signs are counted likewise. A percentage is null where the mean size is within the margin. Agreement between methods doesn't show that they're right.", "quantities": [{"quantity": "the binding energy at the best place found, with the Fermi level at mid-gap unless a note says otherwise, in eV (positive for attraction)", "methods_and_checks": ["Plane-wave PAW DFT, on periodic arrays of dislocations 1 to 4 nm apart. r²SCAN relaxed the structures, and the other methods are single points. This kind of calculation missed its small check against measurements. In Si, r²SCAN binds neutral O 44% and neutral B 90% more strongly than measured, and neutral Au 53% more weakly, though measurements average over sites. A weaker check of sites, mostly against images of nitride alloys, passed with 9 of 10: in eight cases in GaN, AlN and diamond (four from one experiment) r²SCAN puts the solute on the observed side of the core, as its size alone would, and in GaN it picks the dislocation that gathers more Al, but not the one that gathers more Mg. Binding energies in other hosts, and the charge levels, are unchecked."], "members": [{"member": "30° Shockley partial", "note": "Its record lists doubts.", "r²SCAN": 0.05, "HSE06": 0.06, "dielectric-dependent r²SCAN hybrid": 0.06}, {"member": "90° Shockley partial (double period)", "note": "Its record lists doubts.", "r²SCAN": 0.08, "HSE06": 0.08, "dielectric-dependent r²SCAN hybrid": 0.08}, {"member": "90° Shockley partial (single period)", "note": "Its record lists doubts.", "r²SCAN": 0.08, "HSE06": 0.09, "dielectric-dependent r²SCAN hybrid": 0.08}, {"member": "Lomer edge dislocation", "note": "Its Fermi level is 12% of the way up the gap. In r²SCAN the clean cell would itself take up charge at that Fermi level, so the neutral line isn't the true reference there. Its record lists other doubts.", "r²SCAN": 0.15, "HSE06": 0.17, "dielectric-dependent r²SCAN hybrid": 0.16}, {"member": "perfect screw dislocation (glide set)", "note": "Its Fermi level is 48% of the way up the gap. In r²SCAN the clean cell would itself take up charge at that Fermi level, so the neutral line isn't the true reference there. Its record lists other doubts.", "r²SCAN": 0.02, "HSE06": 0.02, "dielectric-dependent r²SCAN hybrid": 0.02}], "agreement": {"margin": 0.03, "all methods": {"on_each_member's_sign": {"agree": 4, "disagree": 0, "too_close_to_tell": 1}, "on_each_pair's_order": {"agree": 6, "disagree": 0, "too_close_to_tell": 4}}, "HSE06 against r²SCAN": {"on_each_member's_sign": {"agree": 4, "disagree": 0, "too_close_to_tell": 1}, "on_each_pair's_order": {"agree": 6, "disagree": 0, "too_close_to_tell": 4}, "mean_difference": 0.008, "mean_absolute_difference_as_percent_of_the_mean_size": 10.5, "mean_absolute_difference_in_changes_between_members_as_percent_of_their_mean_size": 17.2}, "dielectric-dependent r²SCAN hybrid against r²SCAN": {"on_each_member's_sign": {"agree": 4, "disagree": 0, "too_close_to_tell": 1}, "on_each_pair's_order": {"agree": 6, "disagree": 0, "too_close_to_tell": 4}, "mean_difference": 0.004, "mean_absolute_difference_as_percent_of_the_mean_size": 5.3, "mean_absolute_difference_in_changes_between_members_as_percent_of_their_mean_size": 10.3}}}]}